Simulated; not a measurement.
{"formula": "Gd2AlGe2", "space_group": "C2/c", "property": "surface energy and work function", "of": {"face": "(2 0 -1)", "termination": "Gd, with Ge at 0.38 Å beneath it as cut"}, "method": {"name": "r²SCAN on a slab", "program": "dft", "known_error": "In our r²SCAN tests on four faces of Fe and Ni, work functions were 0.25 to 1.0 eV too low, and Fe's mean surface energy matched measurement; other magnets' are untested."}, "notes": ["The slab was started in the crystal's magnetic order, and no other was tried at the face.", "The surface stress is rough: in our test on one face of a metal, it went from 0.8 to 1.9 N/m with the mesh and the thickness.", "The moments are sizes, for each element's outermost atoms, however deep those lie. Each is within a sphere whose radius is about 0.4 of its atom's shortest bond, so a change in that bond at the face changes the value by that alone.", "The cut breaks 13.1 Gd–Ge (3.07 to 3.13 Å), 8.7 Gd–Al (3.25 to 3.50 Å), 8.7 Gd–Gd (3.56 to 3.77 Å), 4.4 Al–Ge (2.68 Å) and 2.2 Ge–Ge (2.69 Å) bonds per nm², for the two new faces together.", "The slab is bare and stoichiometric. A learned potential (PET-OMat, with Tb for Gd) chose its cut and starting positions, from which r²SCAN relaxed it. A reconstruction may have been missed, and no other thickness was tried.", "The remaining notes are on the crystal's structure and ground state.", "r²SCAN can choose the wrong magnetic order in a metal."], "values": {"surface_energy_J_per_m2": 0.96, "work_function_eV": 3.53, "tensile_surface_stress_averaged_over_directions_N_per_m": 0.8, "outer_atoms_move_out_from_slab_middle_A": {"Gd": -0.18}, "moment_within_spheres_of_topmost_atoms_μB": {"Gd": 7.19}, "their_moment_within_spheres_in_the_crystal_μB": {"Gd": 7.21}}, "structure": {"cell": {"a": 10.205, "b": 5.667, "c": 7.755, "beta": 104.97}, "sites": [["Gd", "8f", 0.1456, 0.1289, 0.1476], ["Al", "4e", 0, 0.659, 0.25], ["Ge", "8f", 0.1366, 0.3716, 0.4981]], "relaxed_in": "r²SCAN", "starting_structure": "a measured one from the Crystallography Open Database", "slab": {"atoms": 30, "thickness_A": 14.1, "surface_cell": {"a": 5.67, "b": 8.59, "gamma": 70.7}}}, "ground_state": {"method": "r²SCAN", "program": "dft", "energy_above_hull_meV_per_atom": 0, "magnetic_order": "ferromagnetic"}, "run_times": {"this_property": ["The learned potential PET-OMat, first guess at the structure, which DFT may not use (10 atoms): 9 s on 4 vCPUs (AMD EPYC).", "The learned potential PET-OMat, screening and relaxations of candidate slabs, 3 runs (at most 96 atoms): from 34 s (1 face) to 3.0 min (15 faces) on 16 vCPUs (AMD EPYC), summing to 4.2 min.", "r²SCAN relaxation in a fixed cell, 5 runs (spin-polarised, cell with vacuum): from 78 s (30 atoms, 35 k-points, 5 steps) to 4.6 min (40 atoms, 28 k-points, 5 steps) on 16 vCPUs (AMD EPYC), summing to 13 min.", "r²SCAN single point, 9 runs (spin-polarised): from 53 s (10 atoms, 900 k-points) to 4.1 min (40 atoms, 60 k-points, cell with vacuum) on 16 vCPUs (AMD EPYC), summing to 22 min.", "Together these used 11 vCPU-hours.", "These runs were for 5 cuts of its faces together."]}}